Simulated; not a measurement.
{"formula": "CuMn2Fe3(PO4)6", "space_group": "P1", "property": "effective masses", "method": {"name": "r²SCAN+U without spin–orbit coupling or phonons, as the bare bands' conductivity masses, averaged over each edge's carriers at 300 K", "program": "The DFT code and BoltzTraP2 26.3.1"}, "notes": ["A carrier's mass is the harmonic mean over directions.", "The distance to the next band is the least at one k-point, among the states within 0.1 eV of the edge.", "A density-of-states mass is that of one band with both spins which would hold as many carriers.", "The moments are held in their order, which a real crystal may have lost at 300 K. Another order, even of nearly the same energy, can halve or double a heavy mass.", "These masses can depend strongly on the U, and with the same U two codes differed by a quarter in one of our tests. Real carriers in such a crystal may hop as small polarons, which are left out.", "Coordinates of k are in the reciprocal axes of the conventional cell.", "The remaining notes are on the crystal's structure and ground state.", "r²SCAN binds monovalent Cu in oxides too weakly against divalent Cu and the metal, by about 0.1 eV for each Cu atom in our test against measurement. So it makes Cu₂O unstable against CuO and Cu, though the real one is stable.", "r²SCAN+U can choose the wrong magnetic order, or give one to a crystal that really has none.", "With a U, an order of the d orbitals can distort a crystal far more than it really does."], "caution": "Some of these results are doubtful; see the notes after them.", "values": {"electron_mass_mₑ": 3.4, "electron_masses_by_direction_mₑ": {"along b": 1.5, "at 16° from the normal to the bc plane": 7.3, "at 17° from c": 12}, "electron_density_of_states_mass_mₑ": 2.4, "effective_density_of_conduction_states_at_300_K_per_cm3": 9.3e+19, "conduction_bottom_at": "zone-boundary point k = (0.5, −0.5, 0)", "distance_to_the_next_conduction_band_of_its_spin_eV": 0.33, "distance_to_the_conduction_bottom_of_the_other_spin_eV": 2.2, "hole_mass_mₑ": 4.7, "hole_masses_by_direction_mₑ": {"at 11° from b": 3.2, "at 6° from the normal to the ab plane": 3.7, "at 21° from [110]": 19}, "hole_density_of_states_mass_mₑ": 4.1, "effective_density_of_valence_states_at_300_K_per_cm3": 2.1e+20, "valence_top_at": "near k = (0.27, −0.52, 0.16)", "distance_to_the_next_valence_band_of_its_spin_eV": 0.07, "distance_to_the_valence_top_of_the_other_spin_eV": 0.2}, "structure": {"cell": {"a": 8.196, "b": 8.207, "c": 8.537, "alpha": 93.37, "beta": 117.77, "gamma": 116.98}, "sites": [["Cu", "1a", 0, 0, 0], ["Mn", "1a", 0.3002, 0.3636, 0.6624], ["Mn", "1a", 0.3004, 0.8662, 0.1602], ["Fe", "1a", 0.0024, 0.5059, 0.4999], ["Fe", "1a", 0.6003, 0.7272, 0.3233], ["Fe", "1a", 0.601, 0.2245, 0.8262], ["P", "1a", 0.0892, 0.9261, 0.6977], ["P", "1a", 0.0965, 0.4074, 0.9131], ["P", "1a", 0.5041, 0.3191, 0.4124], ["P", "1a", 0.5141, 0.8048, 0.632], ["P", "1a", 0.7775, 0.1086, 0.1958], ["P", "1a", 0.828, 0.6223, 0.1282], ["O", "1a", 0.0061, 0.7792, 0.1011], ["O", "1a", 0.1035, 0.7622, 0.6283], ["O", "1a", 0.1306, 0.2538, 0.984], ["O", "1a", 0.1342, 0.9282, 0.8952], ["O", "1a", 0.1441, 0.423, 0.7549], ["O", "1a", 0.2643, 0.6125, 0.0729], ["O", "1a", 0.2741, 0.1302, 0.725], ["O", "1a", 0.3282, 0.5982, 0.6006], ["O", "1a", 0.3376, 0.1151, 0.2536], ["O", "1a", 0.4594, 0.3057, 0.572], ["O", "1a", 0.469, 0.8057, 0.4359], ["O", "1a", 0.4728, 0.4744, 0.3438], ["O", "1a", 0.5052, 0.9675, 0.7103], ["O", "1a", 0.5948, 0.9511, 0.22], ["O", "1a", 0.635, 0.4706, 0.9319], ["O", "1a", 0.6583, 0.1869, 0.0616], ["O", "1a", 0.7222, 0.8125, 0.77], ["O", "1a", 0.7319, 0.3635, 0.483], ["O", "1a", 0.7364, 0.7029, 0.2038], ["O", "1a", 0.8692, 0.3647, 0.8396], ["O", "1a", 0.8696, 0.0231, 0.1267], ["O", "1a", 0.8774, 0.9087, 0.5595], ["O", "1a", 0.9541, 0.5513, 0.2674], ["O", "1a", 0.9676, 0.2593, 0.3949]], "relaxed_in": "r²SCAN+U (U = 1.7 eV on Mn and 2.5 eV on Fe)", "starting_structure": "a calculated one from the Materials Project"}, "ground_state": {"method": "r²SCAN+U", "program": "dft", "energy_above_hull_meV_per_atom": 75, "magnetic_order": "ferrimagnetic"}, "notes_on_the_results": {"notes": ["The valence band comes within 0.02 eV of its top at the zone-boundary point k = (0.5, −0.5, 0) too.", "The gap of these bands, 0.45 eV, is well under HSE06's, 1.53, but HSE06 can overstate the gaps of such compounds, so either may be the nearer.", "The real crystal may be a metal, without these band edges.", "The remaining notes are on the crystal's structure and ground state.", "The crystal's relaxation began in space group R3 with 36 atoms in the primitive cell, and didn't keep that symmetry.", "The crystal has moments on Cu, which has no U, and in our tests on such compounds the gap in r²SCAN+U was typically a third of HSE06's."], "on_the_method": {"known_error": "We have no test on magnets or on bands as narrow as its electrons' and holes', whose masses depend strongly on the functional and the U, and whose real carriers often hop as small polarons."}}, "run_times": {"this_property": ["r²SCAN+U single point with band energies, 6 runs (36 atoms, 120 k-points, spin-polarised): from 94 s (bands at 1 k-point) to 7.5 min (bands at 320 k-points) on 16 vCPUs (AMD EPYC), summing to 26 min.", "BoltzTraP2, band interpolation and Boltzmann transport (36 atoms, 14 bands, 429 irreducible k-points): 21 s on 4 vCPUs (AMD EPYC).", "Together these used 6.9 vCPU-hours."]}}